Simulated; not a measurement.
{"formula": "LiV2F10·2H2O", "space_group": "P1", "property": "electric field gradients and quadrupole couplings", "method": {"name": "r²SCAN+U+rVV10 (U = 1 eV on V)", "program": "dft", "known_error": "In our tests on 74 crystals, none a known magnet or with a U, 83 quadrupole couplings lay typically 10% from the measured ones, but small ones can be far off, and in four salts with nearly degenerate d orbitals Fe's Mössbauer splittings were mostly 1.6 to 3 times too large."}, "notes": ["The gradients are for atoms at rest. Vzz is the tensor's principal value of largest size. A coupling is the size of eQVzz/h, for the isotope's tabulated quadrupole moment Q (Stone, IAEA, INDC(NDS)-0833, 2021). A site's number counts its element's sites in the structure's order.", "The gradients are those of the magnetic state, whose order, uneven filling of the orbitals or slight distortion can give a site a gradient or an asymmetry that the structure's symmetry forbids. Where it makes a site's atoms differ, the largest is given. An NQR line leaves out the hyperfine field of that order, which would split it.", "Our tests had no ²H. Where water or a CH₃, NH₃ or NH₄ group turns, a measured coupling is an average, and can be far smaller.", "The remaining notes are on the crystal's structure and ground state.", "In our tests on five chlorides and bromides, the gap in r²SCAN with a U was up to 1.5 eV too narrow. We have tested no fluoride, whose gap may be several eV too narrow.", "r²SCAN+U+rVV10 can choose the wrong magnetic order, or give one to a crystal that really has none.", "A U can give moments to a compound with one d electron that really has none, as it does the metal SrVO₃, and VO₂, whose ions really pair."], "caution": "The crystal's structure or ground state is in some doubt; see the notes after the results.", "structure": {"cell": {"a": 5.43, "b": 4.984, "c": 7.625, "alpha": 81.4, "beta": 82.36, "gamma": 75.69}, "sites": [["Li", "1a", -0.0848, 0.0501, -0.012], ["V", "1a", 0.4525, 0.941, 0.784], ["V", "1a", 0.9991, 0.4469, 0.2866], ["O", "1a", 0.6306, 0.6729, 0.3377], ["O", "1a", 0.768, 0.6477, 0.7215], ["H", "1a", 0.5432, 0.7314, 0.2289], ["H", "1a", 0.5938, 0.8298, 0.4084], ["H", "1a", 0.752, 0.4537, 0.7527], ["H", "1a", 0.9432, 0.6598, 0.7311], ["F", "1a", -0.0185, 0.6722, 0.077], ["F", "1a", 0.0878, 0.7016, 0.3791], ["F", "1a", 0.1672, 0.1991, 0.8571], ["F", "1a", 0.2989, 0.2607, 0.2207], ["F", "1a", 0.251, 0.7267, 0.7328], ["F", "1a", 0.4664, 0.7806, 0.0138], ["F", "1a", 0.4838, 1.0868, 0.556], ["F", "1a", 0.6718, 0.1587, 0.8358], ["F", "1a", 0.836, 0.2398, 0.1902], ["F", "1a", 0.9606, 0.2525, 0.4904]], "relaxed_in": "r²SCAN+U+rVV10 (U = 1 eV on V)", "starting_structure": "a calculated one from the Materials Project"}, "values": {"sites": {"Li": {"Vzz_1e21_V_per_m2": 0.09, "asymmetry": 0.15, "isotope": "7Li", "quadrupole_coupling_size_MHz": 0.087, "highest_NQR_line_MHz": 0.044}, "V1": {"Vzz_1e21_V_per_m2": 7.58, "asymmetry": 0.34, "Vzz_axis": "at 18° to its shortest bond (to F)", "isotope": "51V", "quadrupole_coupling_size_MHz": 9.53, "highest_NQR_line_MHz": 2.02}, "V2": {"Vzz_1e21_V_per_m2": 4.38, "asymmetry": 0.22, "Vzz_axis": "towards a neighbouring F", "isotope": "51V", "quadrupole_coupling_size_MHz": 5.5, "highest_NQR_line_MHz": 1.17}, "O1": {"Vzz_1e21_V_per_m2": -14.0, "asymmetry": 0.55, "isotope": "17O", "quadrupole_coupling_size_MHz": 8.65, "highest_NQR_line_MHz": 2.47}, "O2": {"Vzz_1e21_V_per_m2": -13.9, "asymmetry": 0.61, "isotope": "17O", "quadrupole_coupling_size_MHz": 8.63, "highest_NQR_line_MHz": 2.43}, "H1": {"Vzz_1e21_V_per_m2": 3.39, "asymmetry": 0.12, "isotope": "2H", "quadrupole_coupling_size_MHz": 0.234, "highest_NQR_line_MHz": 0.183}, "H2": {"Vzz_1e21_V_per_m2": 3.47, "asymmetry": 0.12, "isotope": "2H", "quadrupole_coupling_size_MHz": 0.239, "highest_NQR_line_MHz": 0.187}, "H3": {"Vzz_1e21_V_per_m2": 3.29, "asymmetry": 0.13, "isotope": "2H", "quadrupole_coupling_size_MHz": 0.227, "highest_NQR_line_MHz": 0.178}, "H4": {"Vzz_1e21_V_per_m2": 3.45, "asymmetry": 0.12, "isotope": "2H", "quadrupole_coupling_size_MHz": 0.238, "highest_NQR_line_MHz": 0.186}, "F1": {"Vzz_1e21_V_per_m2": 8.32, "asymmetry": 0.14}, "F2": {"Vzz_1e21_V_per_m2": 7.02, "asymmetry": 0.33}, "F3": {"Vzz_1e21_V_per_m2": 8.07, "asymmetry": 0.61}, "F4": {"Vzz_1e21_V_per_m2": 6.81, "asymmetry": 0.21}, "F5": {"Vzz_1e21_V_per_m2": 8.66, "asymmetry": 0.43}, "F6": {"Vzz_1e21_V_per_m2": 7.83, "asymmetry": 0.11}, "F7": {"Vzz_1e21_V_per_m2": 5.62, "asymmetry": 0.53}, "F8": {"Vzz_1e21_V_per_m2": 7.85, "asymmetry": 0.48}, "F9": {"Vzz_1e21_V_per_m2": 8.42, "asymmetry": 0.24}, "F10": {"Vzz_1e21_V_per_m2": 6.13, "asymmetry": 0.31}}}, "ground_state": {"method": "r²SCAN+U+rVV10", "program": "dft", "energy_above_hull_meV_per_atom": 33, "magnetic_order": "ferromagnetic", "kind_of_order_is_decided_in_this_method": false}, "notes_on_the_results": {"notes": ["By Löwdin's projections, V1's d orbitals hold 2.93 electrons, and dxy + dx²−y² − (dxz + dyz)/2 − dz² is +0.64, with z along the axis of Vzz; V2's d orbitals hold 2.88 electrons, and dxy + dx²−y² − (dxz + dyz)/2 − dz² is +0.01, with z along the axis of Vzz. These counts move charge from anions to cations, so they compare only between sites with like neighbours, and to about 0.03 electron. A positive imbalance makes Vzz more positive, but uneven p orbitals, which aren't counted, often outweigh it.", "The remaining notes are on the crystal's structure and ground state.", "The crystal's relaxation moved far from the starting structure.", "The magnetic order is undecided, since the lowest states are too close to rank with confidence.", "The gap depends on the order: in r²SCAN+U+rVV10 and on the same k-points, another state, with opposed spins and no net moment, has a gap that is 0.08 eV wider.", "The electrons with a U may settle in several states, and this is the lowest that a search found in this cell."]}, "run_times": {"this_property": ["r²SCAN+U+rVV10 single point with electric field gradients (19 atoms, 224 k-points, spin-polarised): 1.7 min on 16 vCPUs (Intel Xeon).", "r²SCAN+U+rVV10 single point (19 atoms, 224 k-points, spin-polarised): 2.4 min on 16 vCPUs (Intel Xeon).", "Together these used 65 vCPU-minutes."]}}